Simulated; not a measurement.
{"formula": "SrAgP", "space_group": "P6_3/mmc", "property": "point defect", "of": {"defect": "P vacancy"}, "method": {"name": "HSE06 supercell at one k-point, with the atoms held where r²SCAN left them after a search in PBEsol, and corrected for its size", "program": "VASP 6.6.1, with our DFT code for the band gap and the permittivities, our DFT code for the step to the valence-band top, and pydefect 0.10.1 for the correction", "known_error": "Seven anion vacancies' levels were 0.5 eV from measured ones on average. Any check of this hybrid's levels against measurement, here or in the notes, used r²SCAN's step from the supercell's highest filled level to the valence-band top. None was repeated with the hybrid's own step, which is used here. That step is calculated in our DFT code, and is taken to be the same in VASP."}, "notes": ["Charges from +3 to −1 were calculated, in a supercell of 48 atoms whose images lie 11.3 Å apart. There, at one mean-value k-point, away from Γ, VASP relaxed twelve defect structures with PBEsol, and then, with r²SCAN, the best at each charge that the defect held. A relaxation stops, often at its first step in the second functional, once it is predicted to gain under 4 meV more in the first or 8 meV in the second, and that gain is counted. One that runs out of steps may have up to 50 meV left. The size correction (after Kumagai and Oba) uses a static permittivity of 20 to 24 by axis."], "caution": "Some of these results are doubtful; see the notes after them.", "structure": {"cell": {"a": 4.407, "c": 8.321}, "sites": [["Sr", "2a", 0, 0, 0], ["Ag", "2c", "1/3", "2/3", 0.25], ["P", "2d", "1/3", "2/3", 0.75]], "relaxed_in": "r²SCAN", "starting_structure": "a measured one from the Crystallography Open Database"}, "values": {"host_band_gap_eV": 0.89, "stable_charges": [1, 0], "further_charges_may_be_stable": true, "transition_levels": [{"charges": "+1/0", "above_valence_band_eV": null, "below_conduction_band_eV": null}]}, "ground_state": {"method": "r²SCAN", "program": "our DFT code", "energy_above_hull_meV_per_atom": 0, "magnetic_order": "none"}, "notes_on_the_results": {"notes": ["VASP then ran HSE06 on three of the defect's structures and on the perfect cell, with the atoms held. Those are the states that were stable in r²SCAN or might become so, and the hybrid hasn't tested any other charge. The valence-band top is the perfect cell's highest level, moved by HSE06's own step from its k-point to the true top, and the gap of 0.9 eV is HSE06's by our DFT code. The step from the perfect cell's highest filled level to the valence-band top is 0.59 eV, by two HSE06 runs in our DFT code on r²SCAN's structures: the perfect supercell at its one k-point, and the crystal's own cell on a k-mesh. Having only one k-point shifts that level, usually downwards through the exact exchange, and counting the step from it cancels that error.", "A carrier is widely spread in the hybrid. In so small a cell its exchange with itself and the size correction then make its level too deep, so that isn't settled.", "A charge of −1 isn't counted, since its last carriers are probably the band's own, which only so small a cell holds near the defect.", "As the Fermi level rises through the gap, the defect's charge seems to go from +1 to 0, then −1.", "At a charge of +1, its 3 nearest Ag (at first 2.54 Å away) move by under 0.05 Å on average. At a charge of 0, with one unpaired electron and 39% of the atoms' spin on two Ag, its 3 nearest Ag (at first 2.54 Å away) move about 0.05 Å inwards. At a charge of −1, its 3 nearest Ag (at first 2.54 Å away) move about 0.1 Å inwards.", "At a charge of 0 and −1 a carrier has a wide orbital, which in so small a cell gains up to 0.12 eV too much by exchange with itself, so it may be bound that much less.", "Separate calculations, on this crystal or similar ones, suggest that, at a charge of 0, the vacancy may have a lower structure than this search found, in which an atom of another element has left its own site for the empty one. So the values that this is estimated to change most aren't given, and others may be off by some tenths of an eV. The other values and notes are for the structures that were found, which may persist behind a barrier that wasn't calculated.", "The remaining notes are on the crystal's structure and ground state.", "At its size, the gap in r²SCAN is typically 20 to 40% too narrow, by our tests, and can be under half the real one."]}, "run_times": {"this_property": ["Our DFT code, r²SCAN single point (6 atoms, 75 k-points): 5 s on 4 vCPUs (AMD EPYC).", "Our DFT code, HSE06 single point with band energies (6 atoms, 144 k-points, bands at 1 k-point): 20 s on 16 vCPUs (AMD EPYC).", "Our DFT code, r²SCAN single point with band energies (6 atoms, 196 k-points, bands at 4 k-points): 8 s on 4 vCPUs (AMD EPYC).", "Our DFT code, r²SCAN DFPT Γ-point phonons, permittivity and Born charges with their ground state (6 atoms, 405 k-points, further k-points of its own for the field's response): 49 s on 16 vCPUs (AMD EPYC).", "pydefect, finite-size charge corrections, 16 runs: 2 s each on 4 vCPUs, summing to 32 s.", "Our DFT code, HSE06 single point of the perfect supercell for the step to the valence-band top (48 atoms, 1 k-point): 36 s on 16 vCPUs (Intel Xeon).", "Our DFT code, HSE06 single point with band edges for the step to the valence-band top (6 atoms, 147 k-points): 19 s on 16 vCPUs (Intel Xeon).", "Its runs, timed or not, include those on the perfect crystal, and the semilocal search for the defect's structures."]}}